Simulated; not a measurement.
{"formula": "CoPd2Pt8", "space_group": "C2/m", "property": "orbital make-up of the electronic states", "method": {"name": "r²SCAN, with Löwdin's projections of the states", "program": "our DFT code", "known_error": "In our tests on 61 crystals, our DFT code and VASP agreed within 0.05 eV on a centre and 1 point on a share nine times in ten, but another choice of orbitals often changes a share by 10 to 60% of itself, and typically moves a centre by 0.1 eV, or by 0.3 for an early metal's d and 0.7 for a metal's p."}, "notes": ["Our DFT code projects the states on free atoms' orbitals, made orthogonal by Löwdin's method, and our own script averages over energy, so counts and shares are approximate.", "A shell's centre is the mean energy of the middle 80% of its filled states, over all its element's atoms, and its marks are the means around their 10% and 90% points. Its count includes its share of the bonds, so a formally empty shell has one too.", "Energies are from the Fermi level, and states are counted down to −12 eV. A shell may have gaps between its marks, so its centre is a mean and needn't be a level. Weight in a distant band can pull a mark far out, and the centre too.", "Densities of states are of both spins, and are converged to about 5%, except beside narrow peaks and in dips. Those at the Fermi level are averaged over about 0.1 eV, so beside a steep edge they take in its tail.", "The rest of the states lies in shells that aren't named, such as most elements' outer s, or in no orbital, as between the atoms. Most metals' empty p shells aren't projected on, so their neighbours' counts and shares take in part of that weight.", "These states are calculated without spin–orbit coupling, which would split Pt 5d.", "The remaining notes are on the crystal's structure and ground state.", "r²SCAN puts the magnetic metals Cr, Fe and Co too low in energy beside many of their compounds, so one that has been made can seem unstable, most of all where that element is among its competing phases.", "r²SCAN can give a metal moments that are too large, or that the real one lacks, and can choose the wrong order."], "values": {"filled_shells": {"Co 3d": {"electrons_per_atom": 7.5, "centre_eV": -2.81, "lower_mark_eV": -5.2, "upper_mark_eV": -0.6}, "Pd 4d": {"electrons_per_atom": 9.2, "centre_eV": -2.83, "lower_mark_eV": -5.4, "upper_mark_eV": -0.7}, "Pt 5d": {"electrons_per_atom": 8.9, "centre_eV": -3.41, "lower_mark_eV": -6.0, "upper_mark_eV": -0.7}}, "states_at_the_fermi_level_per_eV_per_atom": 1.22, "mean_states_per_eV_per_atom_in_ranges_from_the_fermi_level": {"−1.5 to 0 eV": 1.34, "−0.3 to 0 eV": 1.31, "0 to 0.3 eV": 1.0, "0 to 1.5 eV": 0.62}, "shares_at_the_fermi_level_percent": {"Pt 5d": 72, "Pd 4d": 16, "Co 3d": 7, "the rest": 6}, "states_at_the_fermi_level_per_eV_per_atom_of_its_element": {"Co 3d": 0.88, "Pd 4d": 1.1, "Pt 5d": 1.21}}, "structure": {"cell": {"a": 14.132, "b": 3.885, "c": 6.201, "beta": 105.25}, "sites": [["Co", "2a", 0, 0, 0], ["Pd", "4i", 0.2758, 0, 0.3671], ["Pt", "4i", 0.0895, 0, 0.4407], ["Pt", "4i", 0.1799, 0, 0.9112], ["Pt", "4i", 0.3675, 0, 0.8262], ["Pt", "4i", 0.4553, 0, 0.2707]], "relaxed_in": "r²SCAN", "starting_structure": "a calculated one from the Alexandria database"}, "ground_state": {"method": "r²SCAN", "program": "our DFT code", "energy_above_hull_meV_per_atom": 9, "magnetic_order": "ferromagnetic"}, "notes_on_the_results": {"notes": ["Within 1.5 eV of the Fermi level the density of states, per eV and atom and averaged over about 0.1 eV, is highest (1.40) at −1.10 eV. Within 1.5 eV of the Fermi level it is lowest (0.28) at the upper end of that range."]}, "run_times": {"this_property": ["Our DFT code, r²SCAN single point with density of states (11 atoms, 600 k-points, 3,564-point k-mesh for the density of states, spin-polarised): 6.3 min on 16 vCPUs (Intel Xeon)."]}}